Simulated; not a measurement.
{"formula": "Rb2KZnBr5", "space_group": "I4/mcm", "property": "spin–orbit splittings at the band edges", "method": {"name": "r²SCAN with spin–orbit coupling", "program": "dft", "known_error": "In our tests on 11 semiconductors with no atom heavier than tellurium, r²SCAN's split-off energies were typically 5% under the measured ones (in Carrier and Wei, arXiv:cond-mat/0403409), while its gaps are usually too narrow, and its spin splittings have had only one test against measurement (Sakano et al., arXiv:1205.3005)."}, "notes": ["The bands, and so the gap, were made self-consistent with spin–orbit coupling, with no atom moved.", "The crystal has an inversion, which with time reversal keeps every level twofold, so no band's spins are split.", "Coordinates of k are in the reciprocal axes of the conventional cell.", "The remaining notes are on the crystal's structure and ground state.", "The gap of a halide in r²SCAN+rVV10 is typically 25 to 35% too narrow, by our tests."], "structure": {"cell": {"a": 8.993, "c": 14.765}, "sites": [["Rb", "8h", 0.1548, 0.6548, 0], ["K", "4a", 0, 0, 0.25], ["Zn", "4b", 0, 0.5, 0.25], ["Br", "4c", 0, 0, 0], ["Br", "16l", 0.1508, 0.6508, 0.3471]], "relaxed_in": "r²SCAN+rVV10", "starting_structure": "a calculated one from the Alexandria database"}, "values": {"r²SCAN_gap_without_the_coupling_eV": 4.22, "r²SCAN_gap_with_the_coupling_eV": 4.16, "valence_top_at": "zone-boundary point k = (0, 0, 1)", "conduction_bottom_at": "Γ", "valence_spin_splitting_meV": 0, "valence_spin_splitting_coefficient_α_eV_Å": 0, "conduction_spin_splitting_meV": 0, "conduction_spin_splitting_coefficient_α_eV_Å": 0}, "ground_state": {"method": "r²SCAN+rVV10", "program": "dft", "energy_above_hull_meV_per_atom": 18, "magnetic_order": "none"}, "notes_on_the_results": {"notes": ["Without the coupling, neither edge is a threefold level that lies clear of the other bands, so no split-off energy is given."]}, "run_times": {"this_property": ["r²SCAN single point, 2 runs (18 atoms): 7 s (16 k-points) and 15 s (75 k-points) on 4 vCPUs (Intel Xeon).", "r²SCAN single point with band energies (18 atoms, 16 k-points, bands at 37 k-points): 12 s on 16 vCPUs (Intel Xeon).", "r²SCAN single point with band energies, 2 runs (18 atoms, 16 k-points): 16 s (bands at 12 k-points) and 20 s (bands at 6 k-points) on 4 vCPUs (Intel Xeon).", "r²SCAN+SOC single point with band energies (18 atoms, 16 k-points, with a search for the band edges over many further k-points): 30 s on 16 vCPUs (Intel Xeon).", "Together these used 15 vCPU-minutes."]}}